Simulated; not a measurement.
{"material": "Cu(001) on Ti-ended TiB₂(0001) (aluminium diboride structure)", "family": "metal films on borides", "design": {"metal": "Cu(001)", "substrate": "TiB2(0001):Ti"}, "interface": "Cu(001) on Ti-ended TiB₂(0001) (aluminium diboride structure)", "metal_structure": "fcc", "model": "A clean film on a clean face, at 0 K. It is strained to a common cell with at least six of its atoms to a layer, and never to a smaller one or a multiple of that, even where the two lattices match, so it usually meets the face at many different sites. The work of adhesion is the work to part them, or twice the metal's surface energy if that is less. The contact angle follows from it by the Young–Dupré equation.", "method": "r²SCAN+rVV10 with PAW at 450 eV, in the DFT code. The learned potential PET-MAD searched for the face's reconstruction and the film's placing, and DFT relaxed the lowest that it found, with the ceramic's lower half held and the film's outer layers rigid. There is no dipole correction. Each material's crystal and surface energy, and an insulator's band edges, were calculated once beforehand, and aren't among this design's timed runs.", "check_against_measurements": {"summary": "The work of adhesion was compared with published wetting, mostly read at second hand (Samsonov 1973, Passerone 2006 and 2007, and others). Nearly all is of liquid drops, whose works were divided by 0.78, the median ratio of the liquids' measured tensions to the calculated surface energies. On 18 pairs, changes were 1.21 J/m² off, against 1.36 for predicting none. All 18 were calculated to wet fully, though 13 were measured at over 90°, perhaps on oxidised faces. Each value is then twice the metal's surface energy, whatever the substrate. With one disputed pair, Cu on TiB₂, the method is no better than predicting no change. The height is unchecked. Those pairs are all on TiB₂, ZrB₂ and HfB₂, so the other borides are unchecked, as are films of Sb, Bi and compounds.", "properties": {"work of adhesion": {"bar": "missed, with an error in a change of 1.21 J/m² where at most 0.45 was allowed, and 55% of signs right where 80% were needed", "least_change_taken_as_resolved": "1.3 J/m²"}}}, "work_of_adhesion_J_per_m2": 4.04, "work_to_part_J_per_m2": 4.48, "work_to_part_before_sides_relax_J_per_m2": 4.53, "work_to_part_by_PET_MAD_J_per_m2": 4.17, "contact_angle_degrees": 0, "metal_surface_energy_J_per_m2": 2.02, "ceramic_surface_energy_mean_of_both_faces_J_per_m2": 4.68, "first_layer_above_highest_ceramic_atom_angstrom": 2.1, "first_layer_to_nearest_ceramic_atom": {"Cu–Ti": {"least_angstrom": 2.52, "mean_angstrom": 2.55}, "Cu–B": {"least_angstrom": 3.67, "mean_angstrom": 3.7}}, "in_the_top_angstrom_of_a_cell_of_the_bare_face": "1 Ti", "area_angstrom2": 39.6, "film_principal_strains": [0.0396, 0.0003], "angle_as_laid_between_film_shortest_in_plane_bond_and_face_shortest_repeat_degrees": 0.0, "k_mesh": [5, 4, 1], "structure_relaxed_by_PET_MAD": {"cell_angstrom": [[4.534, 2.618, 0.0], [-6.045, 5.235, 0.0], [0.0, 0.0, 26.376]], "elements": ["Ti", "Ti", "Ti", "Ti", "Ti", "B", "B", "B", "B", "B", "B", "B", "B", "B", "B", "Ti", "Ti", "Ti", "Ti", "Ti", "B", "B", "B", "B", "B", "B", "B", "B", "B", "B", "Ti", "Ti", "Ti", "Ti", "Ti", "B", "B", "B", "B", "B", "B", "B", "B", "B", "B", "Cu", "Cu", "Cu", "Cu", "Cu", "Cu", "Cu", "Cu", "Cu", "Cu", "Cu", "Cu", "Cu", "Cu", "Cu", "Cu", "Cu", "Cu", "Cu", "Cu", "Cu", "Cu", "Cu", "Cu"], "positions_angstrom": [[-2.994, 5.192, 13.44], [-1.496, 2.598, 13.459], [-0.023, 5.281, 13.441], [-6.054, 5.258, 13.459], [1.514, 2.619, 13.438], [-3.019, 3.486, 11.873], [3.022, 3.49, 11.875], [0.001, 3.495, 11.882], [-1.513, 6.113, 11.873], [-4.53, 6.107, 11.882], [-1.507, 4.36, 11.873], [0.003, 1.747, 11.876], [1.51, 4.366, 11.882], [-4.534, 4.368, 11.873], [-3.021, 6.978, 11.882], [-3.022, 5.237, 10.265], [-1.51, 2.618, 10.264], [0.001, 5.236, 10.265], [0.0, 0.002, 10.264], [1.512, 2.619, 10.268], [-3.022, 3.49, 8.652], [3.022, 3.49, 8.652], [0.0, 3.49, 8.652], [-1.511, 6.108, 8.652], [1.511, 0.872, 8.652], [-1.511, 4.363, 8.652], [0.0, 1.745, 8.652], [1.511, 4.363, 8.652], [-4.534, 4.363, 8.652], [3.023, 1.745, 8.652], [-3.022, 5.235, 6.996], [-1.511, 2.618, 6.996], [0.0, 5.235, 6.996], [0.0, 0.0, 6.996], [1.511, 2.618, 6.996], [-3.022, 3.49, 5.5], [3.022, 3.49, 5.5], [0.0, 3.49, 5.5], [-1.511, 6.108, 5.5], [1.511, 0.872, 5.5], [-1.511, 4.363, 5.5], [0.0, 1.745, 5.5], [1.511, 4.363, 5.5], [-4.534, 4.363, 5.5], [3.023, 1.745, 5.5], [4.858, 4.547, 15.586], [3.632, 6.741, 15.579], [2.417, 8.965, 15.581], [7.238, 5.923, 15.588], [1.418, 5.461, 15.58], [0.099, 7.623, 15.579], [4.419, 2.832, 17.379], [3.154, 5.024, 17.379], [1.891, 7.206, 17.337], [6.677, 4.148, 17.31], [5.422, 6.322, 17.31], [4.166, 8.5, 17.337], [4.92, 4.583, 19.096], [3.661, 6.764, 19.096], [2.401, 8.945, 19.096], [7.187, 5.892, 19.096], [1.394, 5.455, 19.096], [0.134, 7.636, 19.096], [4.416, 2.838, 20.876], [3.157, 5.019, 20.876], [1.898, 7.2, 20.876], [6.683, 4.146, 20.876], [5.424, 6.328, 20.876], [4.164, 8.509, 20.876]]}, "structure_relaxed_by_DFT": {"cell_angstrom": [[4.534, 2.618, 0.0], [-6.045, 5.235, 0.0], [0.0, 0.0, 26.376]], "elements": ["Ti", "Ti", "Ti", "Ti", "Ti", "B", "B", "B", "B", "B", "B", "B", "B", "B", "B", "Ti", "Ti", "Ti", "Ti", "Ti", "B", "B", "B", "B", "B", "B", "B", "B", "B", "B", "Ti", "Ti", "Ti", "Ti", "Ti", "B", "B", "B", "B", "B", "B", "B", "B", "B", "B", "Cu", "Cu", "Cu", "Cu", "Cu", "Cu", "Cu", "Cu", "Cu", "Cu", "Cu", "Cu", "Cu", "Cu", "Cu", "Cu", "Cu", "Cu", "Cu", "Cu", "Cu", "Cu", "Cu", "Cu"], "positions_angstrom": [[-3.001, 5.198, 13.432], [-1.498, 2.594, 13.443], [-0.022, 5.272, 13.432], [-6.059, 5.257, 13.443], [1.511, 2.618, 13.414], [-3.022, 3.486, 11.884], [3.022, 3.49, 11.88], [-0.001, 3.492, 11.886], [-1.514, 6.11, 11.884], [-4.532, 6.105, 11.887], [-1.509, 4.359, 11.884], [0.0, 1.745, 11.88], [1.509, 4.364, 11.886], [-4.535, 4.366, 11.884], [-3.022, 6.977, 11.886], [-3.022, 5.234, 10.27], [-1.511, 2.617, 10.266], [-0.001, 5.236, 10.27], [-0.0, 0.0, 10.266], [1.511, 2.617, 10.272], [-3.022, 3.49, 8.652], [3.022, 3.49, 8.652], [0.0, 3.49, 8.652], [-1.511, 6.108, 8.652], [1.511, 0.872, 8.652], [-1.511, 4.363, 8.652], [0.0, 1.745, 8.652], [1.511, 4.363, 8.652], [-4.534, 4.363, 8.652], [3.023, 1.745, 8.652], [-3.022, 5.235, 6.996], [-1.511, 2.618, 6.996], [0.0, 5.235, 6.996], [0.0, 0.0, 6.996], [1.511, 2.618, 6.996], [-3.022, 3.49, 5.5], [3.022, 3.49, 5.5], [0.0, 3.49, 5.5], [-1.511, 6.108, 5.5], [1.511, 0.872, 5.5], [-1.511, 4.363, 5.5], [0.0, 1.745, 5.5], [1.511, 4.363, 5.5], [-4.534, 4.363, 5.5], [3.023, 1.745, 5.5], [4.863, 4.549, 15.537], [3.628, 6.743, 15.544], [2.422, 8.958, 15.544], [7.232, 5.918, 15.536], [1.414, 5.467, 15.544], [0.1, 7.617, 15.544], [4.409, 2.835, 17.316], [3.151, 5.014, 17.315], [1.892, 7.197, 17.289], [6.677, 4.143, 17.256], [5.418, 6.324, 17.256], [4.158, 8.505, 17.289], [4.914, 4.579, 19.012], [3.655, 6.761, 19.012], [2.396, 8.942, 19.012], [7.181, 5.888, 19.012], [1.388, 5.452, 19.012], [0.128, 7.633, 19.012], [4.41, 2.834, 20.793], [3.151, 5.016, 20.793], [1.892, 7.197, 20.793], [6.677, 4.143, 20.793], [5.418, 6.324, 20.793], [4.159, 8.506, 20.793]]}, "work_of_adhesion_is_capped": "The calculated work to part is larger than the metal's own work of cohesion, so the work of adhesion is the latter. The work to part is the interface's, and a margin of under about 0.1 J/m² doesn't settle which would break first.", "run_times": ["search of a film's placings with PET-MAD (69 atoms): 43 s on 16 vCPUs (AMD EPYC).", "r²SCAN+rVV10 relaxation of a slab, 5 runs (24 to 69 atoms): 27 to 110 s each on 16 vCPUs (AMD EPYC, Intel Xeon)."]}